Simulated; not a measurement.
{"property": "migration barrier of a dopant or an impurity", "host": "SiC", "host_structure": "4H", "guest": "Zr", "defect": "interstitial Zr", "charge": 4, "unpaired_electrons": 0, "choice_of_charge": "A rough first look in r²SCAN tried the charges +4, +3, +2, +1 and 0. This one was taken as the lowest of those over part of the gap. It needn't be the stable one at a given Fermi level.", "definition": "The highest point of the lowest path that was found on which the guest can travel without end in at least one direction, counted from the defect's lowest form (a form is a relaxed local minimum), at a fixed charge and spin. As for diffusion in equilibrium, the path needn't pass through that form, though a guest that starts there has to get out of it first. The guest may take a host atom's site while that atom stays beside it (within 3.3 Å for the lowest form, unless the path has a lower one, and about 4.7 Å on the way, or 0.3 Å more in the larger cell). It leaves out the energy to form the defect, and any trapping at others.", "method": "Plane-wave PAW DFT in our DFT code, on the host's r²SCAN lattice, with the supercell fixed and all atoms free. Forms were relaxed from many starts and joined by climbing-image elastic bands, in r²SCAN at 420 eV, in 96 sites with one mean-value k-point. The search then went on from its low forms and hops in 400 sites with one mean-value k-point. In all it took 146 relaxations and 142 bands in r²SCAN. r²SCAN's barrier is from single points on the deciding structures, at 520 eV with 2×2×2 k-points. HSE06's adds to each of those the change from r²SCAN to HSE06 in the 96-site cell, where both relaxed the forms and the bands. HSE06 had no search of its own. The barrier has no spin polarisation. Single points at 420 eV, with the searches' k-points, then tested the lowest form and the highest saddle against r²SCAN's triplet and, if that lay under 2.5 eV above, against a start with opposite spins. Warnings about magnetism can come from those. A charged cell has a uniform background, and no correction, which would nearly cancel in a barrier. There is no zero-point, thermal, spin–orbit or added dispersion term.", "known_errors": "Against measured barriers of interstitials, r²SCAN missed 13 in covalent semiconductors, mostly silicon, by 0.11 eV on average (at worst 0.75 too low); 5 of H, Li and He in TiO₂, SnO₂ and In₂O₃ by 0.42 eV on average (at worst 1.15 too low); and 10 loosely measured ones, most in nitrides, by 0.43 eV on average (at worst 1.15 too low). HSE06 did about as well. None was of a halogen or in HfO₂, ZrO₂ or Al₂O₃, and a measured barrier can include trapping or be along a harder direction. The search can miss a lower form or path. A second one, with other random starts and twice the effort, moved 3 of 97 barriers by over 0.1 eV. VASP, on the same structures, came within 0.02 eV of 18 r²SCAN barriers of closed-shell defects in hosts with a gap, on average, and 0.11 at worst.", "migration_barrier_eV": {"r2SCAN": 1.76, "HSE06": 1.85}, "r2SCAN_barrier_is_for_travel": "within the (0 0 1) plane", "directions": {"about": "These are r²SCAN's as relaxed, and those by extent count from form A. Directions and planes are in the conventional cell, and stand for their equivalents, which together may span more dimensions than one path does. All but the lowest had a lighter search, and so are upper bounds.", "r2SCAN_barriers_by_extent_of_travel_eV": {"within the (0 0 1) plane": 1.75, "in all three dimensions": 3.13}}, "path": {"about": "Structures and energies here are r²SCAN's as relaxed, before the final single points, and energies count from form A. A letter stands for all of a form's copies by symmetry, and a hop may be taken either way. Up to five of the lowest forms are listed, with those on the path. Other atoms than those named may lie well off their sites.", "forms": {"A": {"r2SCAN_energy_eV": 0.0, "is": "Zr between the sites. Nearest to the guest are 3 C at 2.07 Å, 6 Si at 2.39 to 2.55 Å and at least 3 C at 2.45 to 2.46 Å."}, "B": {"r2SCAN_energy_eV": 0.25, "is": "Zr 0.3 Å from a site of Si, with a displaced Si atom 2.6 Å from it. Nearest to the guest are 2 C at 2.04 Å and 2 C at 2.24 Å."}, "C": {"r2SCAN_energy_eV": 0.28, "is": "Zr 0.7 Å from a site of Si, with a displaced Si atom 2.7 Å from it. Nearest to the guest are 3 C at 2.04 to 2.18 Å."}, "D": {"r2SCAN_energy_eV": 1.21, "is": "Zr between the sites. Nearest to the guest are 1 C at 1.94 Å, 2 C at 2.22 Å and 2 Si at 2.34 to 2.39 Å."}, "E": {"r2SCAN_energy_eV": 1.31, "is": "Zr between the sites. Nearest to the guest are 4 C at 2.02 to 2.03 Å and 6 Si at 2.50 Å."}}, "hops": [{"hop": 1, "between": ["C", "A"], "largest_moves": "Si by 1.9 Å and Zr by 1.3 Å", "r2SCAN_energies_along_it_eV": [0.28, 0.51, 1.26, 1.75, 1.11, 0.43, 0.0], "is_the_highest": true}, {"hop": 2, "between": ["B", "C"], "largest_moves": "Zr by 0.6 Å", "r2SCAN_energies_along_it_eV": [0.25, 0.26, 0.27, 0.27, 0.26]}], "a_sequence_of_hops_that_repeats": [1, 2, 2, 1], "at_the_highest_saddle": "Nearest to the guest are 5 C at 1.98 to 2.38 Å and 1 Si at 2.44 Å."}, "r2SCAN_as_relaxed_by_sites_in_the_supercell_eV": {"96": 1.84, "400": 1.75, "96, for the larger cell's form and saddle": 1.84}, "structures": {"about": "The cells are the host's r²SCAN ones. The atoms are those within 4.5 Å of the guest, in Å from it, as r²SCAN relaxed them. The saddle needn't lie beside the lowest form.", "space_group": "P6_3mc (186)", "conventional_cell_ang": [[3.078, 0.0, 0.0], [-1.539, 2.665, 0.0], [0.0, 0.0, 10.077]], "supercell_ang": [[15.388, 0.0, 0.0], [-7.694, 13.326, 0.0], [0.0, 0.0, 20.153]], "lowest_form": ["Zr 0.00 0.00 0.00", "C 1.61 0.93 0.90", "C -1.61 0.93 0.90", "C 0.00 -1.86 0.90", "Si 1.73 1.00 -1.31", "Si -1.74 1.00 -1.31", "Si 0.00 -2.01 -1.30", "C 0.00 1.77 -1.70", "C 1.54 -0.89 -1.70", "C -1.54 -0.89 -1.70", "Si -1.70 -0.98 1.63", "Si 0.00 1.96 1.63", "Si 1.70 -0.98 1.63", "C 0.00 3.61 0.86", "C -3.12 -1.80 0.85", "C 3.12 -1.80 0.85", "Si 0.00 3.59 -1.04", "Si 3.11 -1.80 -1.04", "Si -3.11 -1.80 -1.04", "C 0.00 1.79 3.43", "C 1.55 -0.90 3.43", "C -1.55 -0.90 3.43", "Si 3.16 1.82 1.52", "Si -3.16 1.82 1.52", "Si 0.00 -3.65 1.52", "Si 0.00 0.00 4.04", "Si 0.00 1.78 -3.64", "Si 1.54 -0.89 -3.64", "Si -1.55 -0.89 -3.64", "C 3.20 1.85 -1.74", "C -3.20 1.85 -1.74", "C 0.00 -3.70 -1.74", "C 0.00 0.00 -4.21"], "highest_saddle": ["Zr 0.00 0.00 0.00", "C 1.10 -0.74 1.47", "C 0.99 1.18 -1.51", "C -0.47 1.95 1.10", "C -0.68 -1.66 -1.49", "C -1.99 -0.70 1.10", "Si -0.58 2.19 -0.92", "Si -2.27 -0.70 -0.84", "Si 1.16 1.16 1.97", "Si -0.50 -1.70 1.94", "Si 1.05 -1.51 -1.92", "C -2.07 1.10 -1.42", "Si -2.07 1.11 1.79", "Si 2.56 1.97 -0.76", "C 2.59 1.98 1.15", "C 2.73 -1.68 -1.48", "Si -0.57 -3.44 -0.72", "C -0.51 -3.38 1.16", "Si 2.65 -1.62 1.86", "Si 1.02 1.14 -3.36", "Si -0.71 -1.54 -3.47", "C -0.54 0.23 -3.94", "C 1.05 1.10 3.77", "Si -2.09 1.13 -3.33", "C -0.52 -1.60 3.76", "C -0.52 3.88 -1.45", "Si -0.49 3.78 1.77", "Si -3.63 2.00 -0.76", "C -3.58 1.98 1.13", "Si 4.13 -0.67 -0.73", "C -3.69 -1.62 -1.44", "Si -3.60 -1.60 1.77", "C -2.03 1.08 3.65", "C 4.12 -0.70 1.15", "Si -0.51 0.20 4.34", "Si 2.63 -3.42 -0.73", "C 2.59 -3.36 1.15", "C 4.09 1.08 -1.39"]}, "warnings_in_any_run_including_those_set_aside": {"cutoff_below_recommended": "The cutoff of 420 eV is below the recommended 500 eV.", "changed_orbitals": "An atom's p, d or f electrons moved to other orbitals or atoms between two SCF runs.", "changed_spin": "The magnetic moment of an atom or the cell changed by 0.1 Bohr magnetons between two SCF runs.", "lost_moment": "An atom or the cell lost its initial magnetic moment.", "neb_electronic_states": "The barrier may be based on energies from two different electronic states.", "neb_end_point": "The last end point has a residual force of 0.0593 eV/Å, so the barrier from this end point is underestimated.", "barrier_in_doubt": "The path is highest at an end point, so it has no barrier, to the accuracy of force_tolerance."}, "run_times": ["a first look at one charge, with several r²SCAN relaxations side by side, in our DFT code (97 atoms): 126 s on 16 vCPUs (AMD EPYC).", "a stretch of the search, which is many r²SCAN relaxations and elastic bands, in our DFT code, 4 runs (97 to 401 atoms): 1,377 to 6,276 s each on 16 vCPUs (AMD EPYC).", "r²SCAN single point, in our DFT code, 2 runs (97 atoms): 13 to 15 s each on 16 vCPUs (AMD EPYC).", "r²SCAN single point, at the higher cutoff and on the finer mesh, in our DFT code, 3 runs (401 atoms): 275 to 321 s each on 16 vCPUs (AMD EPYC).", "relaxations in r²SCAN and then in HSE06, in our DFT code (97 atoms): 47 s on 16 vCPUs (AMD EPYC).", "elastic bands in r²SCAN and then in HSE06, with their ends' relaxations, in our DFT code, 2 runs (97 atoms): 219 to 251 s each on 16 vCPUs (AMD EPYC).", "HSE06 single point, in our DFT code (97 atoms): 39 s on 16 vCPUs (AMD EPYC).", "r²SCAN single points that test a closed shell against spin-polarised states, in our DFT code (401 atoms): 592 s on 16 vCPUs (AMD EPYC).", "r²SCAN and HSE06 single points that test a closed shell against spin-polarised states, in our DFT code, 2 runs (97 atoms): 214 to 224 s each on 16 vCPUs (AMD EPYC)."]}